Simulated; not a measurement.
{"material": "amorphous SiO₂/largely crystalline HfO₂ with an oxide layer of 50% W and 50% Zr", "family": "dipole layers between amorphous silica and largely crystalline hafnia", "design": {"dopant": "W", "codopant": "Zr", "share": 50}, "added_cations_1e14_per_cm2": {"W": 3.63, "Zr": 3.63}, "method": "Learned potentials made this structure. NEP89 quenched the two films, and PET-MAD relaxed them, and then, with every mass set to 25 u, melted the middle of the stack at 5000 K, held it at 3200 K for 4.5 ps, cooled it to 1400 K in 9 ps and then to 100 K, and relaxed it. r²SCAN at 500 eV (PAW, Γ point, dipole correction) then relaxed it for up to 12 steps, towards 0.12 eV/Å. Atoms tagged 0 stayed where the potentials put them, and those tagged 2 moved as one body. The undoped stacks' and crystalline oxides' values were calculated beforehand in the DFT code, with the same PAW files. A threshold shift is the vacuum step of a blank, which is the same stack with a layer of HfO₂, less this stack's.", "check_against_measurements": "This method missed its check: for six elements, differences between mean shifts were 0.32 V off, where 0.25 was allowed and predicting no change gives 0.44. That supports a large change's direction, and not its size. The other quantities are unchecked. No measured shift was compared for W. No measured shift was compared for Zr.", "limits": "There is no silicon channel, gate metal or fixed charge, and the layer was put at the interface by hand. The potentials have no explicit long-range electrostatics. PET-MAD's energies favour large dipoles more than r²SCAN's do, so it probably exaggerates differences between layers. The slab's free faces can set its gap. The melt's height is fixed by an assumed volume for each oxide, which the added thickness mostly repeats.", "note": "This is one small glass. Its step scatters from glass to glass by 0.6 to 1.2 V, depending on the layer, so only the mean of many is a prediction. A state's shares are as the DFT code divides it among the atoms, and another division would give other shares.", "zero_of_the_shifts": "The blank only adds HfO₂ to HfO₂, which should shift nothing, yet its vacuum step lies 0.26 ± 0.05 V from that of the stack with no layer, for an unknown cause. So the zero of these shifts is unsure by about that much, and those from the blank were mostly more negative than the measured ones. This layer's mean shift is negative from the blank and positive from the stack with no layer, so the calculation doesn't show which way it moves a threshold.", "threshold_shift_of_all_cells_V": {"mean": -0.053, "standard_error": 0.065, "cells": 128, "mean_from_the_stack_with_no_layer": 0.211}, "r2SCAN": {"vacuum_step_hafnia_less_silica_eV": -1.003, "slab_gap_eV": 2.718, "highest_filled_state_shares": {"Si": 0.0, "O": 0.93, "Hf": 0.06, "Zr": 0.01, "W": 0.0}, "lowest_empty_state_shares": {"Si": 0.0, "O": 0.37, "Hf": 0.04, "Zr": 0.02, "W": 0.58}, "threshold_shift_V": -0.972, "largest_force_left_eV_per_angstrom": 0.254, "dopants": {"W": {"effective_coordination_number": 4.3, "oxygen_bond_angstrom": 1.819, "share_of_its_oxygens_on_Si": 0.06, "share_of_its_oxygens_on_Hf": 0.53}, "Zr": {"effective_coordination_number": 4.73, "oxygen_bond_angstrom": 2.052, "share_of_its_oxygens_on_Si": 0.1, "share_of_its_oxygens_on_Hf": 0.7}}, "Si_O_Si_bridges": 44, "oxygens_on_one_Si": 8, "O_O_bonds": 0}, "structure_from_the_learned_potentials": {"cell_angstrom": [10.5, 10.5, 30.0], "elements": "Si Si O O O Si O Si Si O O Si O O Si O O O O O O Si O O Si Si Si Si O O O Si O O O O Si O Si O O O O O Si O O O Si O O Si O Si O O Si O O O Si O Si O O O O O Si O Si O O O O Hf O Hf O Hf O O Hf O Hf Hf O O Hf O O O Hf O Hf O Hf O O O Hf O Hf O Hf Hf O Hf O O O O O O O O O O O O Hf O O O O Hf Hf O O Hf O O O Hf Hf Hf O Hf O O Hf O O O O O Zr W O O O O W O O O Zr O Zr W O O O O O O O O W Zr O O", "tags": "0110110001000111101101101011110110011101111111001001001110100000110001002121111122221222211212122111112211122121112121212212121212222122211122111111111111111111111111111111", "positions_angstrom": [[5.265, 9.789, 6.219], [7.435, 5.84, 9.221], [1.035, 6.35, 13.014], [4.364, 3.748, 6.624], [8.367, 5.228, 10.39], [1.447, 6.506, 11.438], [2.082, 4.79, 7.275], [4.171, 7.804, 8.232], [0.012, 1.104, 6.946], [6.544, 7.02, 9.86], [4.382, 6.175, 7.952], [0.307, 8.926, 5.954], [2.952, 1.602, 7.429], [1.2, 1.828, 12.005], [10.487, 8.666, 10.979], [8.932, 6.651, 14.156], [5.844, 8.791, 11.741], [5.263, 8.869, 7.597], [10.379, 3.872, 11.369], [1.547, 8.065, 10.998], [6.665, 4.502, 8.745], [6.26, 9.829, 12.914], [1.803, 2.938, 9.147], [0.81, 10.486, 6.058], [1.691, 0.445, 11.375], [8.231, 9.89, 6.191], [10.348, 7.293, 13.697], [5.376, 7.566, 10.832], [3.783, 4.394, 13.101], [0.299, 10.24, 10.992], [0.596, 0.721, 8.444], [7.449, 2.141, 12.147], [6.611, 3.136, 13.099], [3.448, 6.298, 5.583], [4.139, 8.991, 5.293], [4.893, 6.32, 11.747], [3.41, 0.288, 13.763], [7.103, 2.599, 10.601], [2.056, 1.378, 8.762], [4.944, 10.367, 13.692], [9.438, 8.367, 9.764], [5.488, 1.708, 21.275], [4.176, 8.019, 9.825], [9.023, 2.146, 12.607], [9.915, 4.858, 10.234], [6.101, 2.852, 17.654], [1.498, 8.148, 5.163], [10.365, 4.466, 8.751], [0.015, 2.787, 12.528], [6.758, 9.815, 5.533], [2.825, 8.132, 7.374], [5.986, 3.339, 9.677], [8.307, 6.558, 8.044], [2.994, 7.885, 5.766], [2.588, 5.467, 11.0], [2.639, 0.618, 10.05], [4.005, 4.973, 11.585], [8.932, 0.849, 6.583], [9.934, 8.32, 12.489], [9.318, 9.075, 5.265], [3.603, 5.219, 6.844], [0.397, 2.699, 6.836], [4.455, 2.186, 7.231], [5.073, 0.924, 6.394], [4.79, 3.949, 10.62], [0.164, 6.225, 10.531], [5.297, 2.321, 8.63], [10.45, 8.149, 7.373], [1.056, 3.74, 7.944], [6.995, 0.593, 12.258], [9.045, 8.014, 8.202], [8.076, 9.159, 7.624], [2.106, 5.584, 24.777], [1.866, 5.139, 16.143], [9.102, 5.584, 24.773], [4.116, 0.188, 20.682], [7.17, 9.095, 14.02], [1.937, 8.487, 19.099], [0.499, 7.744, 15.13], [7.323, 0.667, 20.781], [9.095, 2.774, 24.833], [2.101, 0.333, 24.783], [0.353, 1.625, 24.411], [0.357, 0.372, 22.827], [5.336, 2.961, 19.716], [9.109, 9.463, 23.313], [9.107, 0.335, 24.785], [0.352, 3.098, 23.025], [3.854, 6.874, 24.409], [3.423, 1.964, 19.875], [3.562, 4.194, 18.497], [5.604, 8.024, 24.836], [0.29, 5.978, 20.586], [5.6, 0.333, 24.769], [2.438, 3.607, 14.718], [7.362, 0.366, 22.827], [2.105, 4.211, 23.306], [9.093, 4.544, 21.15], [0.564, 1.902, 19.558], [2.07, 9.881, 20.916], [7.454, 7.537, 15.104], [5.784, 9.734, 21.226], [9.099, 4.209, 23.307], [7.34, 5.62, 22.827], [2.01, 3.335, 19.463], [4.019, 6.125, 20.855], [7.509, 0.727, 16.414], [5.597, 4.214, 23.31], [2.106, 2.776, 24.834], [2.152, 7.082, 20.609], [2.104, 8.026, 24.835], [8.959, 2.988, 17.665], [4.091, 8.881, 19.325], [9.188, 1.675, 21.255], [7.358, 8.344, 23.024], [4.428, 1.107, 16.336], [5.599, 5.582, 24.788], [8.964, 9.678, 21.26], [3.842, 0.364, 22.822], [3.134, 1.846, 14.082], [5.605, 9.455, 23.306], [5.597, 2.774, 24.834], [2.167, 4.452, 21.1], [3.855, 8.34, 23.016], [2.534, 7.378, 17.352], [3.849, 1.624, 24.403], [0.038, 0.201, 20.661], [3.851, 3.088, 23.008], [4.543, 6.429, 18.892], [7.353, 6.873, 24.411], [0.357, 8.344, 23.014], [0.358, 5.621, 22.822], [7.347, 3.094, 23.015], [9.277, 3.033, 19.829], [0.357, 6.878, 24.405], [2.106, 9.462, 23.308], [3.858, 5.617, 22.825], [0.645, 6.596, 16.74], [2.527, 10.368, 17.949], [5.576, 6.936, 16.755], [7.35, 1.627, 24.405], [9.109, 8.024, 24.837], [0.292, 4.472, 19.201], [7.313, 2.645, 19.92], [6.973, 7.865, 19.157], [5.603, 0.733, 19.033], [5.701, 4.508, 14.198], [5.94, 1.05, 17.234], [9.284, 5.597, 16.792], [2.646, 10.232, 12.464], [2.084, 2.451, 16.504], [0.222, 9.6, 18.882], [8.02, 4.423, 17.261], [0.383, 0.316, 16.371], [5.641, 7.07, 21.267], [5.38, 4.52, 20.982], [7.401, 6.221, 20.755], [9.143, 7.044, 20.808], [3.753, 5.662, 17.113], [5.482, 8.062, 18.283], [7.412, 5.125, 18.821], [8.391, 0.371, 19.008], [6.14, 6.351, 14.18], [0.45, 7.047, 18.709], [8.501, 8.423, 16.659], [0.638, 3.428, 13.886], [4.267, 4.343, 15.632], [7.129, 4.313, 15.725], [2.147, 0.637, 16.428], [9.175, 10.084, 17.43], [2.695, 10.028, 15.056], [5.728, 9.49, 17.221]]}, "structure_after_r2SCAN": {"cell_angstrom": [10.5, 10.5, 30.0], "elements": "Si Si O O O Si O Si Si O O Si O O Si O O O O O O Si O O Si Si Si Si O O O Si O O O O Si O Si O O O O O Si O O O Si O O Si O Si O O Si O O O Si O Si O O O O O Si O Si O O O O Hf O Hf O Hf O O Hf O Hf Hf O O Hf O O O Hf O Hf O Hf O O O Hf O Hf O Hf Hf O Hf O O O O O O O O O O O O Hf O O O O Hf Hf O O Hf O O O Hf Hf Hf O Hf O O Hf O O O O O Zr W O O O O W O O O Zr O Zr W O O O O O O O O W Zr O O", "tags": "0110110001000111101101101011110110011101111111001001001110100000110001002121111122221222211212122111112211122121112121212212121212222122211122111111111111111111111111111111", "positions_angstrom": [[5.265, 9.789, 6.219], [7.46, 5.821, 9.222], [1.0, 6.366, 12.93], [4.364, 3.748, 6.624], [8.404, 5.235, 10.4], [1.459, 6.548, 11.377], [2.082, 4.79, 7.275], [4.171, 7.804, 8.232], [0.012, 1.104, 6.946], [6.541, 6.979, 9.842], [4.382, 6.175, 7.952], [0.307, 8.926, 5.954], [2.952, 1.602, 7.429], [1.312, 1.899, 11.962], [10.482, 8.728, 10.964], [8.966, 6.732, 14.159], [5.909, 8.778, 11.655], [5.263, 8.869, 7.597], [10.5, 4.005, 11.415], [1.544, 8.121, 10.968], [6.665, 4.502, 8.745], [6.35, 9.859, 12.767], [1.805, 2.937, 9.145], [0.81, 10.486, 6.058], [1.698, 0.468, 11.362], [8.231, 9.89, 6.191], [10.375, 7.34, 13.667], [5.387, 7.537, 10.812], [3.854, 4.297, 13.097], [0.286, 10.308, 10.981], [0.596, 0.721, 8.444], [7.594, 2.078, 12.05], [6.69, 2.972, 13.035], [3.448, 6.298, 5.583], [4.139, 8.991, 5.293], [4.896, 6.32, 11.762], [3.49, 0.153, 13.697], [7.17, 2.579, 10.535], [2.056, 1.378, 8.762], [5.022, 10.619, 13.297], [9.428, 8.404, 9.759], [5.866, 1.409, 21.054], [4.17, 8.002, 9.826], [9.155, 2.199, 12.524], [9.962, 4.899, 10.232], [6.484, 2.633, 17.443], [1.498, 8.148, 5.163], [10.365, 4.466, 8.751], [0.139, 2.86, 12.522], [6.758, 9.815, 5.533], [2.825, 8.132, 7.374], [6.011, 3.327, 9.672], [8.307, 6.558, 8.044], [2.994, 7.885, 5.766], [2.619, 5.488, 11.016], [2.655, 0.614, 10.041], [4.024, 4.96, 11.6], [8.932, 0.849, 6.583], [9.946, 8.383, 12.472], [9.318, 9.075, 5.265], [3.603, 5.219, 6.844], [0.397, 2.699, 6.836], [4.455, 2.186, 7.231], [5.073, 0.924, 6.394], [4.838, 3.944, 10.639], [0.226, 6.278, 10.394], [5.297, 2.321, 8.63], [10.45, 8.149, 7.373], [1.056, 3.74, 7.944], [7.273, 0.495, 12.112], [9.045, 8.014, 8.202], [8.076, 9.159, 7.624], [2.466, 5.219, 24.539], [2.121, 5.044, 16.075], [9.462, 5.219, 24.536], [4.485, -0.04, 20.487], [7.063, 9.12, 13.999], [2.308, 8.235, 18.957], [0.655, 7.754, 15.048], [7.71, 0.355, 20.562], [9.455, 2.41, 24.595], [2.461, -0.031, 24.545], [0.713, 1.261, 24.173], [0.717, 0.007, 22.59], [5.76, 2.677, 19.497], [9.469, 9.098, 23.076], [9.467, -0.03, 24.547], [0.712, 2.733, 22.787], [4.214, 6.509, 24.172], [3.858, 1.707, 19.543], [4.004, 4.208, 18.54], [5.964, 7.659, 24.599], [0.61, 5.649, 20.392], [5.96, -0.032, 24.532], [2.593, 3.549, 14.751], [7.722, 0.002, 22.589], [2.465, 3.846, 23.068], [9.485, 4.189, 20.922], [0.975, 1.599, 19.398], [2.422, 9.574, 20.701], [7.433, 7.58, 15.101], [6.13, 9.436, 20.982], [9.46, 3.844, 23.07], [7.7, 5.255, 22.59], [2.375, 3.02, 19.083], [4.297, 5.62, 20.546], [7.958, 0.588, 16.191], [5.957, 3.849, 23.072], [2.466, 2.411, 24.596], [2.53, 6.738, 20.395], [2.464, 7.661, 24.598], [9.31, 2.784, 17.444], [4.454, 8.81, 19.064], [9.561, 1.367, 21.077], [7.719, 7.979, 22.787], [4.855, 0.932, 16.106], [5.959, 5.217, 24.55], [9.318, 9.35, 21.006], [4.202, -0.0, 22.584], [3.005, 1.599, 14.315], [5.965, 9.09, 23.068], [5.957, 2.409, 24.596], [2.547, 4.056, 20.848], [4.215, 7.976, 22.779], [2.831, 7.274, 17.149], [4.209, 1.26, 24.166], [0.381, -0.102, 20.443], [4.211, 2.723, 22.771], [4.854, 6.424, 18.699], [7.713, 6.508, 24.174], [0.717, 7.979, 22.777], [0.719, 5.256, 22.585], [7.707, 2.729, 22.777], [9.672, 2.695, 19.605], [0.717, 6.513, 24.168], [2.466, 9.097, 23.07], [4.218, 5.252, 22.588], [0.882, 6.526, 16.602], [2.871, 10.226, 17.775], [5.918, 6.772, 16.61], [7.71, 1.263, 24.168], [9.469, 7.659, 24.599], [0.666, 4.168, 18.966], [7.71, 2.336, 19.712], [7.321, 7.722, 19.028], [6.088, 0.444, 18.781], [5.917, 4.42, 14.138], [6.374, 0.83, 16.995], [9.634, 5.395, 16.636], [2.569, 10.193, 12.474], [2.481, 2.404, 16.696], [0.637, 9.334, 18.61], [8.361, 4.224, 17.066], [0.794, 0.279, 16.159], [5.902, 6.678, 21.027], [5.84, 4.174, 20.79], [7.674, 5.918, 20.582], [9.464, 6.696, 20.624], [4.064, 5.593, 17.001], [5.854, 7.973, 18.139], [7.687, 4.91, 18.594], [8.927, 0.215, 18.818], [6.29, 6.266, 14.064], [0.786, 6.797, 18.572], [8.786, 8.305, 16.518], [0.786, 3.43, 13.904], [4.502, 4.199, 15.573], [7.42, 4.187, 15.55], [2.556, 0.565, 16.295], [9.63, 9.919, 17.202], [3.111, 9.768, 15.022], [6.212, 9.246, 16.876]]}, "run_times": ["melt and quench of 2 cells with the learned potential PET-MAD, 64 runs (172 atoms): 2,809 to 6,011 s each on 4 vCPUs (AMD EPYC, Intel Xeon).", "r²SCAN relaxation, 128 runs (172 atoms): 131 to 934 s each on 16 vCPUs (AMD EPYC, Intel Xeon).", "HSE06 single point, 4 runs (172 atoms): 763 to 1,164 s each on 16 vCPUs (Intel Xeon)."]}